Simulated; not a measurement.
{"formula": "Sr3(BO3)P", "space_group": "P6_3/mmc", "property": "Seebeck coefficient against doping and temperature", "of": {"carriers": "holes"}, "method": {"name": "Boltzmann equation at a constant relaxation time, on r²SCAN's bands with spin–orbit coupling", "program": "The DFT code and BoltzTraP2 26.3.1", "known_error": "In our only tests with gaps over 1 eV in r²SCAN, on three oxides and TiCoSb, whose gaps reach 2.2 eV, it fell short of all 14 measured coefficients, typically by a third. Our checks add no k-points between the lines that a note describes, so a value can occasionally be off by several times what they show, above all where many bands cross near an edge, as in a supercell."}, "notes": ["Each mass is that of one parabolic band with as many holes and the same conductivity or Seebeck coefficient.", "While one sign of carrier conducts, the coefficient depends on how the relaxation time changes with energy, and not on its length. The second set of values has scattering in proportion to the density of states, which in doped crystals missed measurements by more, nearly always falling short, and sometimes had the wrong sign.", "The highest power factor is sought among the dopings of 10¹⁷ to 10²¹ per cm³ that give the coefficient the carriers' own sign, and leave the Fermi level within 0.5 eV of the gap.", "Doping only moves the Fermi level in the static crystal's bands, which is crude at 10²¹ per cm³. Phonon drag and polarons are left out, and whether the crystal can be so doped or so heated isn't calculated.", "The remaining notes are on the crystal's structure and ground state.", "The gap in r²SCAN is typically 20 to 30% too narrow, by our tests."], "caution": "Some of these results are doubtful; see the notes after them.", "values": {"net_doping_per_cm3": [1e+18, 1e+19, 1e+20, 1e+21], "seebeck_coefficient_microvolt_per_K": {"300 K": [693, 495, 296, 97], "600 K": [741, 543, 344, 143], "900 K": [771, 572, 374, 174]}, "seebeck_coefficient_with_scattering_by_density_of_states_microvolt_per_K": {"300 K": [703, 504, 305, 106], "600 K": [744, 546, 346, 140], "900 K": [762, 563, 364, 158]}, "seebeck_coefficient_by_axis_microvolt_per_K": {"a": {"300 K": [691, 493, 294, 90], "600 K": [747, 548, 350, 158], "900 K": [814, 616, 419, 234]}, "c": {"300 K": [693, 495, 296, 98], "600 K": [741, 542, 343, 142], "900 K": [768, 569, 370, 170]}}, "conductivity_over_relaxation_time_1e18_per_ohm_m_s": {"300 K": [0.024, 0.24, 2.4, 23], "600 K": [0.023, 0.23, 2.3, 22], "900 K": [0.02, 0.2, 2.0, 18]}, "conductivity_over_relaxation_time_by_axis_1e18_per_ohm_m_s": {"a": {"300 K": [0.0023, 0.023, 0.23, 2.2], "600 K": [0.0021, 0.021, 0.21, 2.0], "900 K": [0.0021, 0.021, 0.21, 2.0]}, "c": {"300 K": [0.068, 0.68, 6.8, 66], "600 K": [0.064, 0.64, 6.4, 61], "900 K": [0.056, 0.55, 5.5, 51]}}, "fermi_level_below_the_valence_band_top_eV": {"300 K": [-0.16, -0.1, -0.04, 0.06], "600 K": [-0.35, -0.23, -0.11, 0.04], "900 K": [-0.56, -0.38, -0.2, 0.0]}, "conductivity_mass_in_electron_masses": {"300 K": [1.2, 1.2, 1.2, 1.2], "600 K": [1.2, 1.2, 1.2, 1.3], "900 K": [1.4, 1.4, 1.4, 1.5]}, "seebeck_mass_in_electron_masses": {"300 K": [4.7, 4.7, 4.6, 3.5], "600 K": [3.4, 3.4, 3.3, 2.8], "900 K": [2.9, 2.9, 2.8, 2.6]}, "highest_power_factor_over_relaxation_time_1e10_W_per_m_K2_s": {"300 K": 30, "600 K": 47, "900 K": 56}, "doping_at_that_power_factor_per_cm3": {"300 K": 4e+20, "600 K": 6e+20, "900 K": 9e+20}, "seebeck_coefficient_at_that_power_factor_microvolt_per_K": {"300 K": 176, "600 K": 183, "900 K": 188}, "gap_of_these_bands_eV": 2.57}, "structure": {"cell": {"a": 5.262, "c": 12.742}, "sites": [["Sr", "2b", 0, 0, 0.25], ["Sr", "4f", "1/3", "2/3", 0.6009], ["B", "2c", "1/3", "2/3", 0.25], ["P", "2a", 0, 0, 0], ["O", "6h", 0.4845, 0.969, 0.25]], "relaxed_in": "r²SCAN", "starting_structure": "a measured one from the Crystallography Open Database"}, "ground_state": {"method": "r²SCAN", "program": "dft", "energy_above_hull_meV_per_atom": 0, "magnetic_order": "none"}, "notes_on_the_results": {"notes": ["The bands have a gap of 2.57 eV, against a gap of 2.57 eV without spin–orbit coupling.", "The sums count the calculated bands' states within 1.2 eV of the band edges, with BoltzTraP2's limit on the Fermi function's argument (fd._FD_XMAX) set to 60. For the second set, our script finds the mean squared velocity at each energy in bins of 0.005 meV, on up to eight randomly shifted k-meshes.", "BoltzTraP2 interpolated the bands from 469 k-points that symmetry leaves distinct, and misses further points near the edges by about 1 meV. The crystal's lattice planes lie up to 12.7 Å apart, so each k-point near a band edge was put on a line of 12 across the zone, at right angles to those planes. As a check, the sums were repeated with lines of half as many, and with a Fourier series that is smoother from one line to the next, each time with other random shifts. That changes the given tables of Seebeck coefficients and conductivities by 1% or less, with a coefficient's size taken as at least 86 μV/K and at most 500.", "The values without an axis are for grains of all orientations side by side. It can conduct under 5% as well in the plane of a and b as it does at best, so the coefficient there is of little use."]}, "run_times": {"this_property": ["r²SCAN+SOC single point with band energies, 5 runs (16 atoms, 50 k-points): from 12 s (bands at 16 k-points) to 2.6 min (bands at 152 k-points) on 16 vCPUs, summing to 5.2 min.", "BoltzTraP2, band interpolation and Boltzmann transport, 3 runs (16 atoms, 12 bands): from 25 s (448 irreducible k-points) to 31 s (469 irreducible k-points) on 4 vCPUs (Intel Xeon), summing to 81 s.", "Together these used 88 vCPU-minutes."]}}